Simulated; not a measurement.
{"formula": "Zr2NiCu", "space_group": "Pm", "property": "electric field gradients and quadrupole couplings", "method": {"name": "r²SCAN", "program": "our DFT code", "known_error": "In our tests on 74 crystals, none a known magnet or with a U, 83 quadrupole couplings lay typically 10% from the measured ones, but small ones can be far off, and in four salts with nearly degenerate d orbitals Fe's Mössbauer splittings were mostly 1.6 to 3 times too large."}, "notes": ["The gradients are for atoms at rest. Vzz is the tensor's principal value of largest size. A coupling is the size of eQVzz/h, for the isotope's tabulated quadrupole moment Q (Stone, IAEA, INDC(NDS)-0833, 2021). A site's number counts its element's sites in the structure's order.", "The gradient at Ni is less sure than the known error says. In our repeats of gradients over 0.3 × 10²¹ V/m² that passed our other checks, our DFT code's and VASP's sizes differed by over a quarter at 17 of 48 sites of Ni and 12 of 44 of Ir, against 4% of all others.", "The gradients are those of the magnetic state, whose order, uneven filling of the orbitals or slight distortion can give a site a gradient or an asymmetry that the structure's symmetry forbids. Where it makes a site's atoms differ, the largest is given. An NQR line leaves out the hyperfine field of that order, which would split it."], "caution": "Some of these results are doubtful; see the notes after them.", "structure": {"cell": {"a": 3.311, "b": 4.113, "c": 5.135, "beta": 103.19}, "sites": [["Zr", "1a", 0, 0, 0], ["Zr", "1b", 0.2449, 0.5, 0.5651], ["Ni", "1a", 0.6903, 0, 0.4372], ["Cu", "1b", 0.5606, 0.5, 0.1271]], "relaxed_in": "r²SCAN", "starting_structure": "a calculated one from the Alexandria database"}, "values": {"sites": {"Zr1": {"Vzz_1e21_V_per_m2": -4.1, "asymmetry": 0.46, "isotope": "91Zr", "quadrupole_coupling_size_MHz": 17.4, "highest_NQR_line_MHz": 5.04}, "Zr2": {"Vzz_1e21_V_per_m2": 4.29, "asymmetry": 0.81, "isotope": "91Zr", "quadrupole_coupling_size_MHz": 18.3, "highest_NQR_line_MHz": 4.98}, "Ni": {"Vzz_1e21_V_per_m2": 3.78, "asymmetry": 0.13, "isotope": "61Ni", "quadrupole_coupling_size_MHz": 14.8, "highest_NQR_line_MHz": 7.42}, "Cu": {"Vzz_1e21_V_per_m2": 4.97, "asymmetry": 0.02, "Vzz_axis": "at 80° to its shortest bond (to Ni)", "isotope": "63Cu", "quadrupole_coupling_size_MHz": 26.4, "highest_NQR_line_MHz": 13.2}}}, "ground_state": {"method": "r²SCAN", "program": "our DFT code", "energy_above_hull_meV_per_atom": 32, "magnetic_order": "ferromagnetic", "kind_of_order_is_decided_in_this_method": false}, "notes_on_the_results": {"notes": ["By Löwdin's projections, Cu's d orbitals hold 9.61 electrons, and dxy + dx²−y² − (dxz + dyz)/2 − dz² is −0.02, with z along the axis of Vzz. These counts move charge from anions to cations, so they compare only between sites with like neighbours, and to about 0.03 electron. A positive imbalance makes Vzz more positive, but uneven p orbitals, which aren't counted, often outweigh it.", "At Zr1, Zr2 and Ni, a coarser mesh of k-points may change the gradient by up to a quarter, or by 0.04 × 10²¹ V/m² where it is small.", "Where the asymmetry is near 1, Vzz's sign and axis say little.", "The remaining notes are on the crystal's structure and ground state.", "Another structure of this formula, one from Alexandria in space group P2_1/m, lies 16 meV per atom below the crystal.", "The magnetic order is undecided, since the lowest states are too close to rank with confidence. DFT often gives a metal weak moments that the real one lacks, so this one's may not be real."]}, "run_times": {"this_property": ["Our DFT code, r²SCAN single point with electric field gradients, 2 runs (4 atoms, spin-polarised): 3.9 min (5,616 k-points) and 13 min (14,960 k-points) on 16 vCPUs (Intel Xeon).", "Our DFT code, r²SCAN single point (4 atoms, 2,992 k-points, spin-polarised): 64 s on 16 vCPUs (AMD EPYC).", "Together these used 4.7 vCPU-hours."]}}